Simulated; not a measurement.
{"formula": "CuGaO2", "space_group": "R-3m", "property": "relaxed structure and ground state", "method": {"name": "r²SCAN0", "program": "dft", "in_general": "The crystal is relaxed with density functional theory in a plane-wave PAW code, using r²SCAN0, a hybrid of r²SCAN with a quarter of exact exchange, with spin. DFT starts from a learned potential's guess (PET-MAD or PET-OMat) where that lies near the starting structure, and from the starting structure too where the guess goes far. A few collinear magnetic orders are tried wherever a moment survives, and the relaxation keeps the starting symmetry unless such an order lowers it. All this is at 0 K, for perfectly ordered crystals, without zero-point energy, spin–orbit coupling, a Hubbard U or long-range dispersion forces. Here r²SCAN relaxes each crystal first and searches its magnetic orders. r²SCAN0 then relaxes it again on a coarser k-mesh, and its energy is corrected to the usual mesh by the change that r²SCAN shows between the two. In HSE06, where we tested it, that leaves an error of about 2 meV per atom in an insulator, and up to 20 in a metal. Where both functionals give a crystal no moments and a gap of over 0.15 eV, and r²SCAN shows that the coarser mesh displaces its structure, that is corrected in the same way."}, "values": {"volume_Å3_per_atom": 10.72, "density_g_per_cm3": 6.4, "formation_energy_eV_per_atom": -1.594, "band_gap_eV": 3.58, "least_direct_gap_eV": 5.02, "magnetic_order": "none"}, "structure": {"cell": {"a": 2.951, "c": 17.053}, "sites": [["Cu", "3a", 0, 0, 0], ["Ga", "3b", 0, 0, 0.5], ["O", "6c", 0, 0, 0.1082]], "relaxed_in": "r²SCAN0", "starting_structure": "a calculated one from the Materials Project", "before_relaxation": {"space_group": "R-3m", "cell": {"a": 2.971, "c": 17.187}, "sites": [["Cu", "3a", 0, 0, 0], ["Ga", "3b", 0, 0, 0.5], ["O", "6c", 0, 0, 0.1078]]}}, "notes_on_the_results": {"notes": ["Relaxed CuGaO₂: space group R-3m, 4 atoms in the primitive cell, 10.72 Å³ per atom, 6.40 g/cm³", "Neighbours: Cu has 2 O at 1.84 Å (180° apart). Ga has 6 O at 1.97 Å [GaO₆ octahedron, angles 83 to 97°]. O has 1 Cu at 1.84 Å and 3 Ga at 1.97 Å. The shortest Cu–Cu distance is 2.95 Å, Ga–Ga 2.95 Å and Cu–Ga 3.31 Å.", "Formation energy: −1.594 eV per atom, from fcc Cu (space group Fm-3m), α-Ga (space group Cmce) and O₂ molecules.", "Magnetism: no moments.", "r²SCAN had relaxed the crystal to 10.89 Å³ per atom.", "Band gap (r²SCAN0): 3.58 eV, indirect, from a point near k = (0.27, 0.33, 1.48) to Γ. The least direct gap is 5.02 eV, at a point near k = (0.45, 0, 1.16). On this structure r²SCAN's gap is 1.40 eV, from a point near k = (0.14, 0.43, 1) to Γ, and its least direct gap is 2.31 eV. Here k is in the reciprocal axes of the conventional cell."]}, "run_times": {"this_calculation": ["The learned potential PET-MAD, first guess at the structure, which DFT may not use (4 atoms): 10 s on 4 vCPUs (AMD EPYC).", "r²SCAN single point, 4 runs (4 atoms): from 2 s (196 k-points) to 5 s (1,600 k-points) on 4 vCPUs (AMD EPYC), summing to 15 s.", "r²SCAN relaxation (4 atoms, 256 k-points, 4 steps): 4 s on 4 vCPUs (AMD EPYC).", "r²SCAN0 relaxation (4 atoms, 196 k-points, 4 steps): 40 s on 16 vCPUs (AMD EPYC).", "r²SCAN single point with band energies, 2 runs (4 atoms, 256 k-points): 2 s (bands at 25 k-points) and 3 s (bands at 155 k-points) on 4 vCPUs (AMD EPYC).", "r²SCAN0 single point with band energies (4 atoms, 432 k-points, bands at 3 k-points): 18 s on 16 vCPUs (AMD EPYC).", "Together these used 18 vCPU-minutes."]}}